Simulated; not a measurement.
{"formula": "SrAs2O6", "space_group": "C2/c", "property": "effective masses", "method": {"name": "r²SCAN without spin–orbit coupling or phonons, as the bare bands' conductivity masses, averaged over each edge's carriers at 300 K", "program": "The DFT code and BoltzTraP2 26.3.1", "known_error": "In our tests against HSE06 with spin–orbit coupling, r²SCAN's mean masses were 8% off for the electrons of 12 semiconductors and 13% off for the holes of nine, which were mostly too light."}, "notes": ["A carrier's mass is the harmonic mean over directions.", "The distance to the next band is the least at one k-point, among the states within 0.1 eV of the edge.", "Values are capped at 50 mₑ. A heavier mass is only rough, and the interpolation's noise can make it far too light.", "The remaining notes are on the crystal's structure and ground state.", "The gap in r²SCAN is typically 20 to 30% too narrow, by our tests."], "structure": {"cell": {"a": 7.177, "b": 17.461, "c": 4.956, "beta": 131.12}, "sites": [["Sr", "4e", 0, 0.1477, 0.25], ["As", "4e", 0, 0.5346, 0.25], ["As", "4e", 0, 0.6906, 0.25], ["O", "8f", 0.1582, 0.2668, 0.6578], ["O", "8f", 0.1889, 0.4677, 0.621], ["O", "8f", 0.1931, 0.3829, 0.0587]], "relaxed_in": "r²SCAN", "starting_structure": "a guess, made by putting other elements into another crystal's structure, and relaxing or resizing it with learned potentials"}, "values": {"electron_mass_mₑ": 0.49, "electron_masses_by_direction_mₑ": {"at 3° from the normal to the bc plane": 0.62, "across that direction": 0.44}, "electron_density_of_states_mass_mₑ": 0.48, "effective_density_of_conduction_states_at_300_K_per_cm3": 8.4e+18, "conduction_bottom_at": "Γ", "distance_to_the_next_conduction_band_eV": 1.51, "hole_mass_mₑ": 2.2, "hole_masses_by_direction_mₑ": {"at 9° from the normal to the ab plane": 0.88, "at 9° from a": 4.1, "along b": "over 50"}, "hole_density_of_states_mass_mₑ": 3.6, "effective_density_of_valence_states_at_300_K_per_cm3": 1.7e+20, "valence_top_at": "Γ", "distance_to_the_next_valence_band_eV": 0.49}, "ground_state": {"method": "r²SCAN", "program": "dft", "energy_above_hull_meV_per_atom": 40, "magnetic_order": "none"}, "notes_on_the_results": {"notes": ["Holes, whose edge lies at Γ: 0.88 mₑ at 9° from the normal to the ab plane, 4.09 at 9° from a and 140 along b, with a harmonic mean of 2.17. Their density-of-states mass, with all bands and valleys, is 3.63 mₑ. At the edge's own wavevector, the next band lies 0.63 eV lower. Among the states within 0.1 eV of the edge, that vertical distance falls to about 0.49 eV.", "The remaining notes are on the crystal's structure and ground state.", "The crystal lies 40 meV per atom above another structure of this formula, one from the Materials Project in space group P6_3/mcm."]}, "run_times": {"this_property": ["r²SCAN single point with band energies, 5 runs (18 atoms, 40 k-points): from 10 s (bands at 82 k-points) to 27 s (bands at 252 k-points) on 16 vCPUs (AMD EPYC), summing to 1.7 min.", "r²SCAN single point with band energies (18 atoms, 40 k-points, bands at 5 k-points): 19 s on 4 vCPUs (Intel Xeon).", "BoltzTraP2, band interpolation and Boltzmann transport (18 atoms, 3 bands, 571 irreducible k-points): 22 s on 4 vCPUs (AMD EPYC).", "Together these used 30 vCPU-minutes."]}}